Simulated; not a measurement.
{"formula": "LuSi", "space_group": "Cmcm", "property": "an error bar on a formation energy", "method": {"name": "BEEF-vdW's ensemble, starting from the crystal as relaxed in r²SCAN", "program": "VASP 6.6.1", "settings": {"compare": "elements"}, "run_in": "BEEF-vdW", "as_run": ["Energies in BEEF-vdW, by VASP. Each spread is one standard deviation over its ensemble of functionals, with the structures and densities held.", "The crystal was relaxed again in BEEF-vdW, and its volume grew by 1.0%."], "by_quantity": ["formation energy: BEEF-vdW, with its ensemble's spread"], "in_general": "The crystal, its elements and competing phases are relaxed in BEEF-vdW, which has an ensemble of variants (Wellendorff et al., 2012). All variants are GGAs with the same dispersion, so their spread misses shared errors. Of our 124 nonmagnetic compounds, 65% had a measured enthalpy within one spread. BEEF-vdW's formation enthalpies averaged 0.18 eV per atom too shallow for insulators, 0.12 for carbides, nitrides and borides, and about right for intermetallics. VASP gives the energies, their parts, forces and stresses, and ASE makes the ensemble's members from the parts. Our own scripts step the structures to their minima, take differences between phases, and work out the members' spread and shares."}, "notes": ["Energies in BEEF-vdW, by VASP. Each spread is one standard deviation over its ensemble of functionals, with the structures and densities held.", "It wasn't set against any competing phase."], "values": {"formation_energy_in_BEEF-vdW_in_eV_per_atom": -0.752, "spread_of_the_formation_energy_over_BEEF-vdW's_ensemble_in_eV_per_atom": 0.146}, "structure": {"cell": {"a": 4.135, "b": 10.231, "c": 3.75}, "sites": [["Lu", "4c", 0, 0.1403, 0.25], ["Si", "4c", 0, 0.4213, 0.25]], "relaxed_in": "r²SCAN", "starting_structure": "a calculated one from the Materials Project"}, "notes_on_the_results": {"notes": ["The crystal was relaxed again in BEEF-vdW, and its volume grew by 1.0%.", "Formation energy: −0.752 eV per atom, with a spread of 0.146, from hcp Lu (space group P6_3/mmc) and Si (space group Fd-3m)."], "on_the_method": {"uncertainty_of_the_calculation": {"formation energy": "0.15 eV per atom"}}}, "run_times": {"this_calculation": ["VASP, BEEF-vdW single point (4 atoms, 75 k-points, light settings): 16 s on 16 vCPUs (Intel Xeon).", "The learned potential PET-OMat, finite-difference Hessian to precondition DFT's relaxation, 2 runs (4 atoms): 12 s each on 4 vCPUs (AMD EPYC).", "VASP, BEEF-vdW relaxation, 2 runs (4 atoms, 3 steps): 2.3 min (240 k-points) and 5.2 min (1,408 k-points) on 16 vCPUs (AMD EPYC).", "VASP, BEEF-vdW single point with its error ensemble, 3 runs: from 25 s (2 atoms, 8×8×8 k-mesh) to 1.9 min (4 atoms, 1,408 k-points) on 16 vCPUs (AMD EPYC), summing to 3.5 min.", "Together these used 3.0 vCPU-hours."]}}